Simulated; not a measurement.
{"formula": "Na2ZrF6", "space_group": "P2_1/c", "property": "refractive index and optical absorption", "method": {"name": "r²SCAN by independent particles, moved to HSE06's gap, without excitons, local fields, phonons or spin–orbit coupling", "program": "dft", "known_error": "In our tests on 54 crystals with direct gaps over 1.2 eV, it missed the refractive index measured below the gap by 3% on average, while Abbe numbers were about a quarter too high, and absorption near the edge was often only half the measured."}, "notes": ["The onsets rest on HSE06's gap, which is too narrow in such halides, and leave out excitons, which lower a real edge and so take back part of that error. In our tests on five, that gap lay from 1.5 eV under the measured edge of absorption to 0.3 above it.", "The remaining notes are on the crystal's structure and ground state.", "The gap of a halide in r²SCAN is typically 25 to 35% too narrow, by our tests."], "values": {"refractive_index_at_long_wavelengths": 1.45, "electronic_permittivity": 2.1, "refractive_index_at_589_nm": 1.46, "refractive_index_at_589_nm_by_polarisation": {"at 28° from c": 1.45, "at 23° from a": 1.46, "along b": 1.46}, "birefringence_at_long_wavelengths": 0.011, "birefringence_at_589_nm": 0.011, "abbe_number": 83, "onset_of_direct_absorption_at_1_per_μm_eV": 8.91, "onset_above_band_gap_eV": 0.12, "onset_of_direct_absorption_at_10_per_μm_eV": 9.13, "direct_absorption_at_589_nm_per_μm": 0, "efficiency_of_an_ideal_solar_cell_0.5_μm_thick_by_direct_absorption_percent": 0.0}, "structure": {"cell": {"a": 5.542, "b": 5.359, "c": 15.991, "beta": 94.87}, "sites": [["Na", "4e", 0.1733, -0.0075, 0.0922], ["Na", "4e", 0.2536, 0.5292, 0.2518], ["Zr", "4e", 0.3238, 0.0462, 0.4013], ["F", "4e", 0.0656, 0.2142, 0.3186], ["F", "4e", 0.1091, 0.7417, 0.8631], ["F", "4e", 0.1498, 0.2318, 0.9776], ["F", "4e", 0.3712, 0.6775, 0.0128], ["F", "4e", 0.4308, 0.1876, 0.6468], ["F", "4e", 0.4817, 0.7162, 0.6681]], "relaxed_in": "r²SCAN", "starting_structure": "a measured one from the Crystallography Open Database"}, "ground_state": {"method": "r²SCAN", "program": "dft", "energy_above_hull_meV_per_atom": 1, "magnetic_order": "none"}, "notes_on_the_results": {"notes": ["Every transition is moved up by 1.56 eV, which makes the least direct gap 8.79 eV, as in HSE06. That is also its band gap.", "The transition across r²SCAN's least direct gap, at Γ, is weak: its Kane energy 2|p|²/m is 0.02 eV, as a mean over polarisations. Several states lie at each end, and the Kane energy is summed over those at one end. The first transition at that point whose mean Kane energy is 1 eV or more lies 0.75 eV higher.", "Some polarisation reaches 1 per μm at 8.85 eV, and at 9.04 eV all of them do, a spread of 0.19 eV. The first polarisation lies at 3° from a and the last at 15° from c, 82° apart.", "Up to 16 eV, the mean ε₂, smoothed by 0.1 eV, has peaks of 2.4 at 10.2 eV and 3.1 at 12.7 eV."]}, "run_times": {"this_property": ["HSE06 single point with band energies (36 atoms, 12 k-points, bands at 7 k-points): 26 s on 16 vCPUs (AMD EPYC).", "r²SCAN single point with independent-particle optics (36 atoms, 40 k-points, 20-point k-mesh for the optics, 282 bands, k·p interpolation between the k-points): 41 s on 16 vCPUs (AMD EPYC).", "r²SCAN single point with independent-particle optics (36 atoms, 40 k-points, 1 k-point for the optics, 98 empty bands): 18 s on 16 vCPUs (AMD EPYC).", "Together these used 23 vCPU-minutes."]}}